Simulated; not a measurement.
{"formula": "Se2IBr", "space_group": "C2/c", "property": "Bader charges", "method": {"name": "r²SCAN+rVV10, with Bader's analysis of the density", "program": "our DFT code", "known_error": "In our tests on over 100 crystals, our DFT code's and VASP's mean charges of an element differed by 0.01 e in the median, and by about 0.3 e at most, in perchlorates, where our DFT code's match a calculation with all the electrons."}, "notes": ["A Bader charge is not an oxidation state: in a salt it's usually smaller, and in an alloy it also counts how the atoms share the space.", "Our own script averages the atoms' charges, and gives any maximum of the density on a bond between two like atoms of a non-metal or metalloid to those atoms.", "The values leave out spin–orbit coupling."], "caution": "The crystal's structure or ground state is in some doubt; see the notes after the results.", "values": {"mean_charges_e": {"Se": 0.06, "I": 0.05, "Br": -0.17}, "mean_basin_volumes_Å3": {"Se": 29.5, "I": 45.1, "Br": 36.7}}, "structure": {"cell": {"a": 8.581, "b": 8.247, "c": 8.186, "beta": 91.49}, "sites": [["Se", "8f", 0.2436, 0.1186, 0.45], ["I", "4e", 0, 0.6329, 0.25], ["Br", "4e", 0, 0.139, 0.25]], "relaxed_in": "r²SCAN+rVV10", "starting_structure": "a calculated one from the Alexandria database"}, "ground_state": {"method": "r²SCAN+rVV10", "program": "our DFT code", "energy_above_hull_meV_per_atom": 84, "magnetic_order": "none"}, "notes_on_the_results": {"notes": ["The basins leave out 3% of the cell, where the density is under 0.001 electrons per bohr³.", "The remaining notes are on the crystal's structure and ground state.", "The crystal's relaxation moved far from the starting structure.", "At its size, the gap in r²SCAN+rVV10 is typically 20 to 40% too narrow, by our tests, and can be under half the real one."]}, "run_times": {"this_property": ["Our DFT code, r²SCAN+rVV10 single point with Bader charges (8 atoms, 147 k-points): 49 s on 4 vCPUs (Intel Xeon)."]}}